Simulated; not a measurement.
{"formula": "La8NiIr5", "space_group": "I-4", "property": "orbital make-up of the electronic states", "method": {"name": "r²SCAN, with Löwdin's projections of the states", "program": "our DFT code", "known_error": "In our tests on 61 crystals, our DFT code and VASP agreed within 0.05 eV on a centre and 1 point on a share nine times in ten, but another choice of orbitals often changes a share by 10 to 60% of itself, and typically moves a centre by 0.1 eV, or by 0.3 for an early metal's d and 0.7 for a metal's p."}, "notes": ["Our DFT code projects the states on free atoms' orbitals, made orthogonal by Löwdin's method, and our own script averages over energy, so counts and shares are approximate.", "A shell's centre is the mean energy of the middle 80% of its filled states, over all its element's atoms, and its marks are the means around their 10% and 90% points. Its count includes its share of the bonds, so a formally empty shell has one too.", "Energies are from the Fermi level, and states are counted down to −12 eV, or −17 for La 5d. A shell may have gaps between its marks, so its centre is a mean and needn't be a level. Weight in a distant band can pull a mark far out, and the centre too.", "Densities of states are of both spins, and are converged to about 5%, except beside narrow peaks and in dips. Those at the Fermi level are averaged over about 0.1 eV, so beside a steep edge they take in its tail.", "The rest of the states lies in shells that aren't named, such as most elements' outer s, or in no orbital, as between the atoms. Most metals' empty p shells aren't projected on, so their neighbours' counts and shares take in part of that weight.", "The d shell of La is wide enough to take in part of the neighbours' states, so its weight in the filled states and at the Fermi level can be too high.", "The f shell of La is empty in the free atom, so its count is mixed in from other states, and its weight in the filled states and at the Fermi level depends much on the projection.", "These states are calculated without spin–orbit coupling, which would split Ir 5d."], "structure": {"cell": {"a": 8.984, "c": 8.983}, "sites": [["La", "8g", 0.057, 0.3071, 0.9313], ["La", "8g", 0.0576, 0.1954, 0.3218], ["Ni", "2a", 0, 0, 0], ["Ir", "2c", 0, 0.5, 0.25], ["Ir", "8g", 0.1295, 0.2518, 0.6265]], "relaxed_in": "r²SCAN", "starting_structure": "a calculated one from the Alexandria database"}, "values": {"filled_shells": {"La 5d": {"electrons_per_atom": 2.1, "centre_eV": -2.38, "lower_mark_eV": -3.5, "upper_mark_eV": -0.3}, "La 4f": {"electrons_per_atom": 0.2, "centre_eV": -1.95, "lower_mark_eV": -3.0, "upper_mark_eV": -0.5}, "Ni 3d": {"electrons_per_atom": 8.9, "centre_eV": -1.53, "lower_mark_eV": -2.1, "upper_mark_eV": -1.3}, "Ir 5d": {"electrons_per_atom": 8.1, "centre_eV": -2.32, "lower_mark_eV": -3.2, "upper_mark_eV": -1.6}}, "states_at_the_fermi_level_per_eV_per_atom": 0.52, "mean_states_per_eV_per_atom_in_ranges_from_the_fermi_level": {"−1.5 to 0 eV": 0.61, "−0.3 to 0 eV": 0.64, "0 to 0.3 eV": 0.26, "0 to 1.5 eV": 0.9}, "shares_at_the_fermi_level_percent": {"La 5d": 56, "Ir 5d": 12, "La 4f": 6, "Ni 3d": 3, "the rest": 23}, "states_at_the_fermi_level_per_eV_per_atom_of_its_element": {"La 5d": 0.52, "La 4f": 0.056, "Ni 3d": 0.18, "Ir 5d": 0.18}}, "ground_state": {"method": "r²SCAN", "program": "our DFT code", "energy_above_hull_meV_per_atom": 12, "magnetic_order": "none"}, "notes_on_the_results": {"notes": ["Within 1.5 eV of the Fermi level the density of states, per eV and atom and averaged over about 0.1 eV, is highest (2.45) at the lower end of that range. Unaveraged, it is under 0.002, as in a gap or a very light band, from about −1.31 to −0.96 eV."]}, "run_times": {"this_property": ["Our DFT code, r²SCAN single point with density of states (14 atoms, 6×6×6 k-mesh, 11×11×11 k-mesh for the density of states): 2.0 min on 16 vCPUs (AMD EPYC)."]}}